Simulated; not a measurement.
{"material": "amorphous SiO₂/largely crystalline HfO₂ with an oxide layer of 75% Al and 25% Zr", "family": "dipole layers between amorphous silica and largely crystalline hafnia", "design": {"dopant": "Al", "codopant": "Zr", "share": 25}, "added_cations_1e14_per_cm2": {"Al": 5.44, "Zr": 1.81}, "method": "Learned potentials made this structure. NEP89 quenched the two films, and PET-MAD relaxed them, and then, with every mass set to 25 u, melted the middle of the stack at 5000 K, held it at 3200 K for 4.5 ps, cooled it to 1400 K in 9 ps and then to 100 K, and relaxed it. r²SCAN at 500 eV (PAW, Γ point, dipole correction) then relaxed it for up to 12 steps, towards 0.12 eV/Å. Atoms tagged 0 stayed where the potentials put them, and those tagged 2 moved as one body. The undoped stacks' and crystalline oxides' values were calculated beforehand in the DFT code, with the same PAW files. A threshold shift is the vacuum step of a blank, which is the same stack with a layer of HfO₂, less this stack's.", "check_against_measurements": "This method missed its check: for six elements, differences between mean shifts were 0.32 V off, where 0.25 was allowed and predicting no change gives 0.44. That supports a large change's direction, and not its size. The other quantities are unchecked. Measured with Al alone, in other stacks: +40 mV for each 10¹⁴/cm² (Suarez-Segovia et al., IEEE Electron Device Letters), and +0.12 V for 0.56 nm of its oxide (Zheng et al., IEEE Transactions on Electron Devices, 2022). No measured shift was compared for Zr.", "limits": "There is no silicon channel, gate metal or fixed charge, and the layer was put at the interface by hand. The potentials have no explicit long-range electrostatics. PET-MAD's energies favour large dipoles more than r²SCAN's do, so it probably exaggerates differences between layers. The slab's free faces can set its gap. The melt's height is fixed by an assumed volume for each oxide, which the added thickness mostly repeats.", "note": "This is one small glass. Its step scatters from glass to glass by 0.6 to 1.2 V, depending on the layer, so only the mean of many is a prediction. A state's shares are as the DFT code divides it among the atoms, and another division would give other shares.", "zero_of_the_shifts": "The blank only adds HfO₂ to HfO₂, which should shift nothing, yet its vacuum step lies 0.26 ± 0.05 V from that of the stack with no layer, for an unknown cause. So the zero of these shifts is unsure by about that much, and those from the blank were mostly more negative than the measured ones.", "threshold_shift_of_all_cells_V": {"mean": 0.137, "standard_error": 0.077, "cells": 126, "mean_from_the_stack_with_no_layer": 0.397}, "r2SCAN": {"vacuum_step_hafnia_less_silica_eV": -1.686, "slab_gap_eV": 3.966, "highest_filled_state_shares": {"O": 0.93, "Si": 0.0, "Hf": 0.05, "Al": 0.01, "Zr": 0.0}, "lowest_empty_state_shares": {"O": 0.4, "Si": 0.0, "Hf": 0.6, "Al": 0.0, "Zr": 0.0}, "threshold_shift_V": 0.059, "largest_force_left_eV_per_angstrom": 0.106, "dopants": {"Al": {"effective_coordination_number": 4.0, "oxygen_bond_angstrom": 1.783, "share_of_its_oxygens_on_Si": 0.38, "share_of_its_oxygens_on_Hf": 0.48}, "Zr": {"effective_coordination_number": 3.88, "oxygen_bond_angstrom": 1.966, "share_of_its_oxygens_on_Si": 0.38, "share_of_its_oxygens_on_Hf": 0.25}}, "Si_O_Si_bridges": 43, "oxygens_on_one_Si": 10, "O_O_bonds": 0}, "structure_from_the_learned_potentials": {"cell_angstrom": [10.5, 10.5, 29.0], "elements": "O O O Si O Si Si Si O O O O O O Si O Si Si O O O O O O Si O Si O O Si Si Si O Si O O O Si Si O O O O O O O O Si O O O Si O Si O O O O O O Si O Si O Si O Si O Si O Si O O O O O O O Hf O O O O O O Hf Hf Hf O Hf O Hf O O Hf O O O O O O O O O O Hf O O Hf O O O O Hf O Hf Hf O O O O Hf O Hf O O Hf O O O Hf Hf O O Hf Hf Hf Hf O Hf Hf O O Hf Al O Al O O Al O Zr Al O O O Al O O O Al O O Zr O", "tags": "101000111111111001111000110001010101111100111011101011100000001001110000112112112122122211111222121211211222112211112222212112211111212222212221111111111111111111111", "positions_angstrom": [[7.608, 10.364, 11.575], [4.009, 0.845, 5.95], [0.821, 1.185, 12.032], [4.506, 9.771, 6.065], [3.148, 3.468, 6.418], [2.521, 4.906, 7.014], [3.525, 4.9, 9.963], [9.016, 2.992, 9.467], [8.304, 7.617, 12.34], [1.273, 7.96, 10.026], [8.99, 2.418, 12.633], [9.513, 9.447, 13.222], [5.703, 7.532, 11.761], [9.246, 8.716, 15.81], [6.056, 4.119, 14.447], [4.399, 2.02, 8.31], [7.486, 9.611, 6.257], [4.12, 1.919, 9.94], [5.318, 10.131, 12.714], [2.987, 0.82, 10.388], [7.715, 0.959, 15.72], [7.993, 0.663, 6.116], [10.472, 0.589, 6.5], [8.596, 8.468, 5.842], [6.004, 0.115, 11.32], [7.526, 6.241, 10.312], [9.773, 7.464, 6.398], [3.448, 8.718, 5.354], [9.188, 4.302, 8.528], [2.356, 0.676, 11.89], [3.411, 1.947, 7.013], [8.644, 6.249, 11.468], [0.634, 7.739, 5.509], [0.013, 2.588, 12.02], [2.069, 1.305, 7.671], [8.661, 9.663, 17.976], [2.316, 5.647, 10.741], [8.731, 9.228, 11.845], [1.223, 6.755, 11.108], [7.752, 3.189, 10.488], [2.666, 6.396, 6.306], [0.243, 10.16, 8.896], [9.315, 8.808, 10.4], [3.472, 3.342, 10.348], [10.196, 6.201, 11.012], [9.349, 5.873, 6.326], [5.685, 9.757, 9.999], [2.275, 8.465, 13.437], [8.378, 7.756, 19.666], [8.902, 1.745, 8.394], [5.464, 1.582, 10.832], [9.834, 4.478, 7.039], [4.975, 5.401, 10.436], [7.85, 3.466, 12.113], [10.324, 2.902, 10.42], [1.863, 9.152, 7.194], [10.144, 7.732, 7.975], [6.03, 9.548, 5.484], [9.42, 3.087, 6.234], [0.948, 4.583, 7.188], [9.185, 1.55, 6.794], [3.348, 5.159, 8.372], [5.948, 6.685, 10.427], [7.209, 9.273, 7.82], [2.166, 7.961, 6.08], [6.482, 3.491, 12.96], [10.483, 8.626, 9.299], [8.453, 4.957, 12.391], [1.078, 0.036, 7.556], [4.611, 9.432, 7.663], [5.838, 8.989, 8.618], [5.655, 7.423, 9.006], [0.745, 2.58, 18.051], [5.864, 6.179, 18.078], [1.698, 4.287, 23.593], [3.039, 4.451, 19.315], [0.513, 7.826, 19.918], [4.137, 0.778, 23.643], [9.832, 0.865, 18.328], [5.952, 4.229, 20.058], [1.733, 2.54, 21.637], [6.189, 2.263, 17.75], [1.697, 0.787, 23.59], [6.95, 7.781, 23.594], [0.75, 9.203, 17.696], [5.575, 4.281, 22.12], [0.326, 4.283, 22.118], [8.243, 6.03, 23.218], [0.48, 4.326, 19.94], [7.154, 2.656, 19.526], [8.718, 2.581, 17.708], [1.85, 5.964, 19.544], [5.353, 5.567, 14.421], [4.14, 4.28, 23.644], [5.574, 0.779, 22.121], [9.387, 0.783, 23.646], [1.494, 7.243, 12.647], [1.735, 9.531, 21.636], [5.832, 0.674, 19.883], [9.39, 4.282, 23.644], [9.764, 6.521, 14.383], [0.752, 0.622, 19.83], [9.706, 2.534, 21.828], [6.938, 8.502, 14.437], [2.492, 1.856, 15.733], [8.241, 9.53, 23.219], [9.711, 9.535, 21.83], [4.458, 2.53, 21.83], [7.285, 9.523, 19.603], [0.641, 6.092, 17.939], [6.985, 6.032, 21.635], [9.709, 6.032, 21.824], [3.997, 7.297, 16.473], [2.074, 2.781, 19.574], [5.129, 0.173, 15.985], [9.854, 4.407, 18.071], [8.24, 2.532, 23.221], [4.459, 9.529, 21.828], [6.986, 9.526, 21.637], [6.949, 4.284, 23.591], [1.699, 7.78, 23.587], [4.673, 7.743, 18.2], [1.736, 6.028, 21.632], [9.729, 7.709, 18.181], [3.383, 1.689, 18.749], [4.46, 6.029, 21.828], [0.324, 0.785, 22.12], [3.067, 7.526, 19.485], [6.16, 9.312, 17.854], [5.869, 7.905, 20.042], [1.91, 9.334, 19.42], [4.851, 0.674, 18.006], [9.391, 7.78, 23.64], [8.406, 4.262, 19.534], [0.326, 7.781, 22.116], [5.578, 7.779, 22.121], [2.99, 6.029, 23.216], [2.989, 2.531, 23.219], [4.139, 7.779, 23.644], [7.145, 5.963, 19.471], [2.991, 9.528, 23.218], [6.983, 2.53, 21.638], [6.946, 0.78, 23.591], [7.244, 9.683, 16.096], [0.361, 9.583, 15.9], [0.716, 3.76, 12.875], [7.407, 2.51, 16.442], [3.836, 7.926, 13.822], [0.114, 3.874, 15.976], [3.918, 6.423, 14.986], [0.03, 0.783, 16.293], [4.04, 1.388, 14.688], [8.862, 7.999, 14.148], [8.398, 0.916, 19.761], [8.639, 6.044, 17.791], [2.38, 5.648, 14.804], [0.934, 2.318, 16.258], [3.244, 1.532, 12.907], [4.982, 3.017, 14.975], [7.31, 3.93, 15.468], [5.515, 8.433, 13.22], [1.54, 8.995, 14.77], [2.404, 9.615, 12.321], [0.59, 5.108, 14.376], [3.569, 9.638, 18.387]]}, "structure_after_r2SCAN": {"cell_angstrom": [10.5, 10.5, 29.0], "elements": "O O O Si O Si Si Si O O O O O O Si O Si Si O O O O O O Si O Si O O Si Si Si O Si O O O Si Si O O O O O O O O Si O O O Si O Si O O O O O O Si O Si O Si O Si O Si O Si O O O O O O O Hf O O O O O O Hf Hf Hf O Hf O Hf O O Hf O O O O O O O O O O Hf O O Hf O O O O Hf O Hf Hf O O O O Hf O Hf O O Hf O O O Hf Hf O O Hf Hf Hf Hf O Hf Hf O O Hf Al O Al O O Al O Zr Al O O O Al O O O Al O O Zr O", "tags": "101000111111111001111000110001010101111100111011101011100000001001110000112112112122122211111222121211211222112211112222212112211111212222212221111111111111111111111", "positions_angstrom": [[7.585, 10.25, 11.636], [4.009, 0.845, 5.95], [0.769, 0.986, 11.887], [4.506, 9.771, 6.065], [3.148, 3.468, 6.418], [2.521, 4.906, 7.014], [3.538, 4.851, 9.948], [9.02, 2.979, 9.434], [8.342, 7.487, 12.275], [1.288, 7.932, 9.989], [8.99, 2.283, 12.542], [9.511, 9.292, 13.244], [5.76, 7.496, 11.7], [9.274, 8.427, 15.734], [6.072, 3.952, 14.35], [4.399, 2.02, 8.31], [7.486, 9.611, 6.257], [4.128, 1.878, 9.932], [5.287, 10.077, 12.736], [3.003, 0.745, 10.311], [7.714, 0.771, 15.425], [7.993, 0.663, 6.116], [10.472, 0.589, 6.5], [8.596, 8.468, 5.842], [6.0, 0.066, 11.336], [7.535, 6.154, 10.243], [9.773, 7.464, 6.398], [3.448, 8.718, 5.354], [9.188, 4.302, 8.528], [2.337, 0.569, 11.789], [3.411, 1.947, 7.013], [8.666, 6.135, 11.381], [0.634, 7.739, 5.509], [0.012, 2.422, 11.927], [2.069, 1.305, 7.671], [8.564, 9.528, 17.733], [2.326, 5.59, 10.717], [8.734, 9.126, 11.854], [1.222, 6.694, 11.03], [7.737, 3.118, 10.425], [2.666, 6.396, 6.306], [0.243, 10.16, 8.896], [9.333, 8.786, 10.4], [3.48, 3.297, 10.348], [10.208, 6.117, 10.906], [9.349, 5.873, 6.326], [5.688, 9.745, 10.001], [2.306, 8.347, 13.339], [8.348, 7.556, 19.382], [8.902, 1.745, 8.394], [5.457, 1.535, 10.856], [9.834, 4.478, 7.039], [4.989, 5.356, 10.413], [7.868, 3.356, 12.04], [10.337, 2.854, 10.364], [1.863, 9.152, 7.194], [10.144, 7.732, 7.975], [6.03, 9.548, 5.484], [9.42, 3.087, 6.234], [0.948, 4.583, 7.188], [9.185, 1.55, 6.794], [3.348, 5.159, 8.372], [5.97, 6.631, 10.378], [7.209, 9.273, 7.82], [2.166, 7.961, 6.08], [6.494, 3.366, 12.858], [10.494, 8.623, 9.289], [8.497, 4.836, 12.303], [1.078, 0.036, 7.556], [4.611, 9.432, 7.663], [5.838, 8.989, 8.618], [5.655, 7.423, 9.006], [0.75, 2.326, 17.847], [5.848, 5.984, 17.836], [1.678, 4.057, 23.364], [2.988, 4.254, 19.024], [0.48, 7.598, 19.684], [4.117, 0.548, 23.414], [9.822, 0.644, 18.125], [5.932, 3.998, 19.819], [1.714, 2.31, 21.408], [6.201, 1.983, 17.516], [1.677, 0.557, 23.361], [6.93, 7.551, 23.365], [0.671, 9.071, 17.523], [5.555, 4.051, 21.891], [0.307, 4.053, 21.889], [8.223, 5.8, 22.989], [0.449, 4.123, 19.706], [7.137, 2.426, 19.3], [8.717, 2.344, 17.486], [1.804, 5.761, 19.3], [5.366, 5.393, 14.311], [4.12, 4.05, 23.415], [5.555, 0.549, 21.892], [9.368, 0.553, 23.417], [1.468, 7.169, 12.569], [1.716, 9.302, 21.407], [5.804, 0.446, 19.667], [9.371, 4.052, 23.414], [9.765, 6.302, 14.283], [0.724, 0.403, 19.641], [9.686, 2.305, 21.599], [6.937, 8.297, 14.332], [2.585, 1.559, 15.669], [8.221, 9.3, 22.99], [9.691, 9.305, 21.601], [4.438, 2.3, 21.601], [7.256, 9.318, 19.381], [0.606, 5.89, 17.68], [6.965, 5.802, 21.405], [9.689, 5.802, 21.595], [3.934, 7.111, 16.303], [2.058, 2.582, 19.362], [5.163, -0.07, 15.778], [9.836, 4.182, 17.841], [8.22, 2.302, 22.992], [4.44, 9.299, 21.599], [6.966, 9.296, 21.408], [6.93, 4.054, 23.361], [1.679, 7.55, 23.358], [4.639, 7.543, 18.012], [1.716, 5.798, 21.402], [9.679, 7.487, 17.89], [3.405, 1.469, 18.668], [4.44, 5.8, 21.598], [0.304, 0.555, 21.891], [3.032, 7.314, 19.282], [6.09, 9.113, 17.674], [5.853, 7.668, 19.827], [1.864, 9.118, 19.214], [4.799, 0.452, 17.808], [9.371, 7.55, 23.411], [8.386, 4.026, 19.298], [0.307, 7.551, 21.886], [5.558, 7.549, 21.892], [2.971, 5.799, 22.987], [2.97, 2.301, 22.99], [4.12, 7.549, 23.415], [7.119, 5.738, 19.225], [2.971, 9.298, 22.989], [6.963, 2.3, 21.408], [6.927, 0.55, 23.361], [7.183, 9.545, 15.926], [0.326, 9.403, 15.713], [0.769, 3.538, 12.793], [7.417, 2.281, 16.219], [3.846, 7.769, 13.701], [0.174, 3.634, 15.799], [3.92, 6.234, 14.829], [0.004, 0.596, 16.055], [4.092, 1.185, 14.494], [8.862, 7.771, 14.077], [8.397, 0.705, 19.572], [8.61, 5.802, 17.562], [2.417, 5.426, 14.624], [0.989, 2.067, 16.068], [3.158, 1.493, 12.803], [5.036, 2.806, 14.871], [7.347, 3.765, 15.339], [5.51, 8.338, 13.167], [1.587, 8.848, 14.678], [2.476, 9.52, 12.252], [0.615, 4.912, 14.248], [3.502, 9.434, 18.158]]}, "run_times": ["melt and quench of 2 cells with the learned potential PET-MAD, 64 runs (165 atoms): 2,112 to 6,407 s each on 4 vCPUs (AMD EPYC, Intel Xeon).", "r²SCAN relaxation, 128 runs (165 atoms): 99 to 1,020 s each on 16 vCPUs (AMD EPYC, Intel Xeon).", "HSE06 single point, 3 runs (165 atoms): 383 to 416 s each on 16 vCPUs (AMD EPYC)."]}